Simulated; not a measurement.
{"formula": "InTe2Se", "space_group": "P2_1/m", "property": "electric field gradients and quadrupole couplings", "method": {"name": "r²SCAN+rVV10", "program": "dft", "known_error": "In our tests on 74 crystals, 83 quadrupole couplings of various elements lay typically 10% from the measured ones, and within 25% four times in five, though small ones can be far off."}, "notes": ["The gradients are for atoms at rest. Vzz is the tensor's principal value of largest size. A coupling is the size of eQVzz/h, for the isotope's tabulated quadrupole moment Q (Stone, IAEA, INDC(NDS)-0833, 2021). A site's number counts its element's sites in the structure's order.", "Spin–orbit coupling is left out, which can move the gradients at and beside In and Te. In our tests it moved some heavy elements' by next to nothing, and Bi's in Bi₂Se₃ by over half."], "caution": "Some of these results are doubtful; see the notes after them.", "values": {"sites": {"In": {"Vzz_1e21_V_per_m2": -13.2, "asymmetry": 0.41, "Vzz_axis": "along c (towards a neighbouring Te)", "isotope": "115In", "quadrupole_coupling_size_MHz": 247, "highest_NQR_line_MHz": 40.7}, "Te1": {"Vzz_1e21_V_per_m2": -5.96, "asymmetry": 0.9}, "Te2": {"Vzz_1e21_V_per_m2": -62.5, "asymmetry": 0.08}, "Se": {"Vzz_1e21_V_per_m2": -9.41, "asymmetry": 0.91}}}, "structure": {"cell": {"a": 4.406, "b": 4.289, "c": 12.587, "beta": 90.52}, "sites": [["In", "2e", 0.1025, 0.25, 0.117], ["Te", "2e", 0.2194, 0.25, 0.3411], ["Te", "2e", 0.2811, 0.25, 0.6391], ["Se", "2e", 0.2726, 0.25, 0.915]], "relaxed_in": "r²SCAN+rVV10", "starting_structure": "a calculated one from the Alexandria database"}, "ground_state": {"method": "r²SCAN+rVV10", "program": "dft", "energy_above_hull_meV_per_atom": 85, "magnetic_order": "none"}, "notes_on_the_results": {"notes": ["By Löwdin's projections, In's p orbital along the axis of Vzz holds 0.60 electrons, and the two across it 0.48 each on average. These counts move charge from anions to cations, so they compare only between sites with like neighbours, and to about 0.03 electron. In our tests an imbalance of under 0.2 electron followed the gradient poorly.", "At Te1, Te2 and Se, a coarser mesh of k-points may change the gradient by up to a quarter, or by 0.04 × 10²¹ V/m² where it is small.", "Where the asymmetry is near 1, Vzz's sign and axis say little."]}, "run_times": {"this_property": ["r²SCAN+rVV10 single point with electric field gradients, 2 runs (8 atoms): 21 s (864 k-points) and 32 s (1,680 k-points) on 16 vCPUs (AMD EPYC).", "r²SCAN+rVV10 single point (8 atoms, 378 k-points): 17 s on 16 vCPUs (AMD EPYC).", "Together these used 19 vCPU-minutes."]}}